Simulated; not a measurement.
{"formula": "Mg3MnO4", "space_group": "Pm-3m", "property": "a calculation that gave no result", "of": {"calculation": "magnetocrystalline anisotropy", "settings": {"functional": "r2SCAN", "self-consistent": false}}, "method": {"name": "magnetocrystalline anisotropy, for the crystal as relaxed in r²SCAN+U (U = 1.7 eV on Mn)", "program": "dft"}, "notes": ["The remaining notes are on the crystal's structure and ground state.", "In our tests on oxides of divalent Mn or Ni, the gap in r²SCAN with a U was mostly too narrow, by up to 1.8 eV.", "r²SCAN+U can choose the wrong magnetic order, or give one to a crystal that really has none."], "structure": {"cell": {"a": 4.285}, "sites": [["Mg", "3c", 0, 0.5, 0.5], ["Mn", "1a", 0, 0, 0], ["O", "1b", 0.5, 0.5, 0.5], ["O", "3d", 0.5, 0, 0]], "relaxed_in": "r²SCAN+U (U = 1.7 eV on Mn)", "starting_structure": "a calculated one from the Materials Project"}, "ground_state": {"method": "r²SCAN+U", "program": "dft", "energy_above_hull_meV_per_atom": 31, "magnetic_order": "antiferromagnetic"}, "notes_on_the_results": {"notes": ["It gave no orbital moments. Spin–orbit coupling is added to the collinear state by second variation. In r²SCAN the spin moments within atomic spheres are Mn ±4.09 μB. This calculation leaves out the U, so its moments and gap differ from the ground state's. Without spin–orbit coupling, and on a rough k-mesh, the gap is about 2.1 eV. The crystal and its order are cubic, so to second order in the coupling no direction is favoured. The fourth-order constant that is left isn't calculated. Orbital moments within atomic spheres are all under 0.002 μB. The finest k-mesh has 64 points, with 95 empty bands and a smearing of 0.05 eV.", "The remaining notes are on the crystal's structure and ground state.", "Another structure of this formula, one from the Materials Project in space group I4/mmm, lies 7 meV per atom below the crystal."]}, "run_times": {"this_calculation": ["r²SCAN single point with force-theorem magnetic anisotropy (16 atoms, 4×4×4 k-mesh, spin-polarised): 24 s on 4 vCPUs (AMD EPYC)."]}}